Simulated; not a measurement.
{"formula": "NiMn15O32", "space_group": "R-3m", "property": "band gap", "method": {"name": "HSE06, without phonons or spin–orbit coupling", "program": "dft", "known_error": "In our tests on 44 magnetic insulators of 3d metals, HSE06 missed the measured gap, mostly an edge of absorption, by 0.7 eV on average, and was usually too wide."}, "notes": ["Whether the gap is direct is left open, since the calculated cell is nearly 4 copies of a smaller one, whose bands it folds together.", "If this gap lies between the filled and the empty d levels of Ni, HSE06 may overstate it, since in pyrite it sets such levels over 1 eV farther apart than GW does (Zhang and Jiang, 2021, Front. Chem. 9, 747972).", "Excitations within a partly filled d shell can absorb light far below this gap.", "The remaining notes are on the crystal's structure and ground state.", "r²SCAN+U can choose the wrong magnetic order, or give one to a crystal that really has none."], "structure": {"cell": {"a": 11.412, "c": 13.901}, "sites": [["Ni", "3a", 0, 0, 0], ["Mn", "9e", 0.5, 0, 0], ["Mn", "18g", 0.2499, 0, 0.5], ["Mn", "18h", 0.0833, 0.9167, 0.1651], ["O", "6c", 0, 0, 0.2345], ["O", "18h", 0.0732, 0.9268, 0.9142], ["O", "18h", 0.0928, 0.9072, 0.4213], ["O", "18h", 0.167, 0.833, 0.0968], ["O", "36i", 0.0191, 0.2592, 0.2447]], "relaxed_in": "r²SCAN+U (U = 2.4 eV on Ni and 1.7 eV on Mn)", "starting_structure": "a calculated one from the Materials Project"}, "values": {"band_gap_eV": 3.0, "gap_type": null, "least_direct_gap_eV": null, "sizes_of_the_largest_moments_within_atomic_spheres_μB": {"Mn": 2.7}}, "ground_state": {"method": "r²SCAN+U", "program": "dft", "energy_above_hull_meV_per_atom": 81, "band_gap_eV": 1.88, "magnetic_order": "ferromagnetic"}, "run_times": {"this_property": ["HSE06 single point with band energies, 2 runs (48 atoms, 3×3×3 k-mesh, spin-polarised): 1.8 min (bands at 1 k-point) and 2.7 min (bands at 3 k-points) on 32 vCPUs (Intel Xeon)."]}}